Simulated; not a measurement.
{"formula": "La2Mg17", "space_group": "P6_3/mmc", "property": "electric field gradients and quadrupole couplings", "method": {"name": "r²SCAN", "program": "dft", "known_error": "In our tests on 74 crystals, 83 quadrupole couplings of various elements lay typically 10% from the measured ones, and within 25% four times in five, though small ones can be far off."}, "caution": "Some of these results are doubtful; see the notes after them.", "structure": {"cell": {"a": 10.345, "c": 10.146}, "sites": [["La", "2b", 0, 0, 0.25], ["La", "2c", "1/3", "2/3", 0.25], ["Mg", "4f", "1/3", "2/3", 0.6015], ["Mg", "6g", 0.5, 0, 0], ["Mg", "12j", 0.3658, 0.0373, 0.25], ["Mg", "12k", 0.1628, 0.3256, 0.0214]], "relaxed_in": "r²SCAN", "starting_structure": "a calculated one from the Materials Project"}, "values": {"sites": null}, "ground_state": {"method": "r²SCAN", "program": "dft", "energy_above_hull_meV_per_atom": 0, "magnetic_order": "none"}, "notes_on_the_results": {"notes": ["The gradients are for atoms at rest. Vzz is the tensor's principal value of largest size, in 10²¹ V/m², and η its asymmetry. C_Q is the size of eQVzz/h, for ¹³⁹La, which has spin 7/2 and Q = +206 mb (Stone, IAEA, INDC(NDS)-0833, 2021). A site's number counts its element's sites in the structure's order. None is given as a value, since a gradient at La didn't settle.", "The gradient at La1 didn't settle, since its Vzz of about +0.17 changes by 0.12 on a coarser mesh of k-points.", "At La2, Vzz = −1.80 along c (towards a neighbouring Mg) and η = 0, so ¹³⁹La has C_Q = 8.96 MHz and its highest NQR line at 1.92 MHz. A coarser mesh of k-points changes it by 17%.", "Vzz at other sites: Mg1 −0.12, Mg2 +0.37, Mg3 +0.66, Mg4 −0.46.", "At another element's site that isn't called unsure, a coarser mesh of k-points may change the gradient by up to a quarter, or by 0.04 × 10²¹ V/m² where it is small."]}, "run_times": {"this_property": ["r²SCAN single point with electric field gradients, 2 runs (38 atoms): 18 s (5×5×5 k-mesh) and 27 s (4×4×4 k-mesh) on 16 vCPUs (AMD EPYC)."]}}